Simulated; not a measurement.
{"formula": "LaNi2Al", "space_group": "P6_3/mmc", "property": "Bader charges", "method": {"name": "r²SCAN, with Bader's analysis of the density", "program": "our DFT code", "known_error": "In our tests on over 100 crystals, our DFT code's and VASP's mean charges of an element differed by 0.01 e in the median, and by about 0.3 e at most, in perchlorates, where our DFT code's match a calculation with all the electrons."}, "notes": ["A Bader charge is not an oxidation state: in a salt it's usually smaller, and in an alloy it also counts how the atoms share the space.", "Our own script averages the atoms' charges, and gives any maximum of the density on a bond between two like atoms of a non-metal or metalloid to those atoms.", "Electrons between the atoms, as in an electride, count as an atom's unless the density has a maximum there."], "structure": {"cell": {"a": 4.201, "c": 9.67}, "sites": [["La", "2c", "1/3", "2/3", 0.25], ["Ni", "4f", "1/3", "2/3", 0.5413], ["Al", "2a", 0, 0, 0]], "relaxed_in": "r²SCAN", "starting_structure": "a calculated one from the Open Quantum Materials Database"}, "values": {"mean_charges_e": {"La": 1.38, "Ni": -1.37, "Al": 1.35}, "mean_basin_volumes_Å3": {"La": 23.1, "Ni": 19.9, "Al": 10.9}}, "ground_state": {"method": "r²SCAN", "program": "our DFT code", "energy_above_hull_meV_per_atom": 6, "magnetic_order": "none"}, "notes_on_the_results": {"notes": ["The remaining notes are on the crystal's structure and ground state.", "The crystal lies 6 meV per atom above another structure of this formula, one from Alexandria in space group R-3m."]}, "run_times": {"this_property": ["Our DFT code, r²SCAN single point with Bader charges (8 atoms, 720 k-points): 28 s on 4 vCPUs (AMD EPYC)."]}}